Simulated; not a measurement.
{"formula": "ZrS2", "space_group": "P-3m1", "property": "the optical frequencies, with the atoms that move in each", "method": {"name": "lattice dynamics at Γ, starting from the crystal as relaxed in r²SCAN+D4", "program": "our DFT code", "run_in": "r²SCAN+D4", "as_run": ["Our DFT code calculated the vibrations at Γ from displacements in r²SCAN+D4, for the relaxed crystal."], "in_general": "The harmonic frequencies at the zone centre of the primitive cell are calculated in the ground state's own method and magnetic order, for a metal or an insulator. They leave out the longitudinal shift, anharmonicity and the rest of the zone, so they can't show that a crystal is stable. Against 15 or more crystals' measurements, r²SCAN's and HSE06's highest frequency was typically 2 or 3% off, more if soft. Our DFT code gives the force constants, or VASP the forces on displaced atoms, from which our own scripts take them. The scripts impose the crystal's symmetry and the acoustic sum rule, and find the modes."}, "notes": ["Our DFT code calculated the vibrations at Γ from displacements in r²SCAN+D4, for the relaxed crystal."], "values": {"lowest_optical_vibration_at_Γ_in_cm⁻¹": 161, "highest_vibration_at_Γ_without_the_longitudinal_shift_in_cm⁻¹": 328}, "structure": {"cell": {"a": 3.68, "c": 5.934}, "sites": [["Zr", "1a", 0, 0, 0], ["S", "2d", "1/3", "2/3", 0.2424]], "relaxed_in": "r²SCAN+D4", "starting_structure": "a calculated one from the Materials Project"}, "notes_on_the_results": {"notes": ["Optical vibrations at Γ in cm⁻¹, each with the element that has the largest share of its kinetic energy: 161 (×2, 59% S), 255 (×2, 100% S), 321 (100% S), 328 (59% S). In a polar crystal these are the transverse frequencies.", "Each element's frequency in cm⁻¹, if one of its atoms moved in every primitive cell, all in step, with the other atoms held, as a root mean square over sites and directions: Zr 148 and S 233. That leaves out the forces between an atom and its own copies, the nearest 3.7 Å away, so an atom that moved alone could be far faster. The root mean square of all the frequencies at Γ, with the three acoustic ones as zero, is 209 cm⁻¹."]}, "run_times": {"this_calculation": ["Our DFT code, r²SCAN+D4 finite-difference Γ-point phonons with their ground state (3 atoms, 243 k-points): 15 s on 4 vCPUs (Intel Xeon)."]}}